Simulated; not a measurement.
{"formula": "Gd2C3", "space_group": "I-43d", "property": "electric field gradients and quadrupole couplings", "method": {"name": "r²SCAN", "program": "dft", "known_error": "In our tests on 74 crystals, none a known magnet or with a U, 83 quadrupole couplings lay typically 10% from the measured ones, but small ones can be far off, and in four salts with nearly degenerate d orbitals Fe's Mössbauer splittings were mostly 1.6 to 3 times too large."}, "notes": ["The gradients are for atoms at rest. Vzz is the tensor's principal value of largest size. A coupling is the size of eQVzz/h, for the isotope's tabulated quadrupole moment Q (Stone, IAEA, INDC(NDS)-0833, 2021).", "Spin–orbit coupling is left out, which can move the gradients at and beside Gd. In our tests it moved some heavy elements' by next to nothing, and Bi's in Bi₂Se₃ by over half.", "The gradient at Gd is less sure than the known error says: in our tests on three metals, Gd's was 0.4 to 1.6 times the measured one.", "The gradients are those of the magnetic state, whose order, uneven filling of the orbitals or slight distortion can give a site a gradient or an asymmetry that the structure's symmetry forbids. Where it makes a site's atoms differ, the largest is given. An NQR line leaves out the hyperfine field of that order, which would split it.", "The remaining notes are on the crystal's structure and ground state.", "r²SCAN can choose the wrong magnetic order in a metal."], "caution": "Some of these results are doubtful; see the notes after them.", "values": {"sites": {"Gd": {"Vzz_1e21_V_per_m2": -11.8, "asymmetry": 0.0, "Vzz_axis": "along ⟨111⟩", "isotope": "155Gd", "quadrupole_coupling_size_MHz": 363, "highest_NQR_line_MHz": 182}, "C": {"Vzz_1e21_V_per_m2": -4.32, "asymmetry": 0.32}}}, "structure": {"cell": {"a": 8.344}, "sites": [["Gd", "16c", 0.0514, 0.0514, 0.0514], ["C", "24d", 0.2956, 0, 0.25]], "relaxed_in": "r²SCAN", "starting_structure": "a calculated one from the Materials Project"}, "ground_state": {"method": "r²SCAN", "program": "dft", "energy_above_hull_meV_per_atom": 23, "magnetic_order": "antiferromagnetic"}, "notes_on_the_results": {"notes": ["Among the atoms of Gd, Vzz lies along 4 different directions.", "At C, a coarser mesh of k-points may change the gradient by up to a quarter, or by 0.04 × 10²¹ V/m² where it is small."]}, "run_times": {"this_property": ["r²SCAN single point with electric field gradients, 2 runs (20 atoms, spin-polarised): 47 s (7×7×7 k-mesh) and 82 s (9×9×9 k-mesh) on 16 vCPUs (AMD EPYC)."]}}